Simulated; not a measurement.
{"formula": "PtAgZn4", "space_group": "C2/m", "property": "relaxed structure and formation energy", "method": {"name": "r²SCAN", "program": "our DFT code", "known_error": "On alloys and other crystals with few anions or none in our tests, it missed measured formation enthalpies by 0.05 eV per atom and volumes by 1.5% on average. Its competing phases and elements may have used any of our builds. Put on one zero, their energies agreed within 0.13 meV per atom in nine of ten, but about one magnetic run in fifty ended in another state."}, "notes": ["A learned potential took the relaxation's first steps, and DFT finished it. No distortion of lower symmetry was looked for, except any that an order of spins or orbitals brings, so the crystal may be unstable against one.", "The values with spin–orbit coupling rest on a further run, with no atom moved. All the others leave it out. In our tests on six compounds, our DFT code and VASP differed by 0.01 eV per atom on average in the coupling's effect on the formation energy.", "The hull is built from a list of measured and predicted phases of these elements, in the same method. Most of those were relaxed by a learned potential and then loosely by DFT, which in a few left the potential's cell as it was.", "In our tests the cohesive energies of 22 transition metals missed by 0.4 eV per atom on average, and a compound carries its elements' errors in proportion.", "The states at the Fermi level are averaged over about 0.1 eV.", "A label such as Zn1 counts that element's sites, in the structure's order.", "The formation energy is relative to fcc Pt, fcc Ag and hcp Zn.", "Our list of phases has no other structure of this formula, so none was compared."], "values": {"formation_energy_eV_per_atom": -0.235, "energy_above_hull_meV_per_atom": 75, "cohesive_energy_eV_per_atom": 2.64, "band_gap_eV": 0.0, "states_at_fermi_level_per_eV_per_atom": 0.25, "unenhanced_sommerfeld_coefficient_mJ_per_K2_per_mol_of_atoms": 0.58, "density_g_per_cm3": 10.73, "volume_Å3_per_atom": 14.56, "magnetic_order": "none", "formation_energy_with_spin_orbit_eV_per_atom": -0.225, "band_gap_with_spin_orbit_eV": 0.0, "states_at_fermi_level_with_spin_orbit_per_eV_per_atom": 0.25, "dimensions_of_bonding": 3, "is_polar": false, "nearest_neighbours_Å": {"Zn–Zn": 2.63, "Pt–Zn": 2.65, "Ag–Zn": 2.74}, "neighbours": {"Pt": "10 Zn (4 at 2.65, 4 at 2.68 and 2 at 2.82 Å) and 2 Pt at 2.86 Å [cuboctahedron]", "Ag": "10 Zn (4 at 2.74, 4 at 2.76 and 2 at 2.77 Å) and 2 Ag at 2.86 Å [cuboctahedron]", "Zn1": "2 Pt at 2.68 Å, 7 Zn at 2.69 to 2.86 Å and 3 Ag (2 at 2.76 and 1 at 2.77 Å) [cuboctahedron]", "Zn2": "7 Zn at 2.63 to 2.86 Å, 3 Pt (2 at 2.65 and 1 at 2.82 Å) and 2 Ag at 2.74 Å [cuboctahedron]"}, "shortest_distances_of_other_pairs_Å": {"Pt–Ag": 3.62}, "lowest_mixture_of_other_formulas": [{"formula": "PtZn3", "space_group": "I4/mmm", "share_of_atoms": 0.533, "formation_energy_eV_per_atom": -0.441, "structure_is_from": "the Materials Project"}, {"formula": "Ag2Zn", "space_group": "P-62m", "share_of_atoms": 0.25, "formation_energy_eV_per_atom": -0.038, "structure_is_from": "Alexandria"}, {"formula": "Pt2Zn11", "space_group": "I-43m", "share_of_atoms": 0.217, "formation_energy_eV_per_atom": -0.306, "structure_is_by_analogy": true}], "energy_above_that_mixture_meV_per_atom": 75}, "structure": {"cell": {"a": 9.168, "b": 2.865, "c": 7.237, "beta": 113.24}, "sites": [["Pt", "2a", 0, 0, 0], ["Ag", "2c", 0, 0, 0.5], ["Zn", "4i", 0.329, 0, 0.6732], ["Zn", "4i", 0.3348, 0, 0.1584]], "relaxed_in": "r²SCAN", "before_relaxation": {"source": "a calculated one from the Alexandria database", "space_group": "C2/m", "cell": {"a": 9.37, "b": 2.896, "c": 7.273, "beta": 112.93}, "sites": [["Pt", "2a", 0, 0, 0], ["Ag", "2c", 0, 0, 0.5], ["Zn", "4i", 0.3296, 0, 0.674], ["Zn", "4i", 0.3351, 0, 0.1575]]}}, "notes_on_the_results": {"notes": ["No lower state came from starting with parallel or opposed spins."]}, "run_times": {"relaxation_and_ground_state": ["The learned potential PET-MAD, first guess at the structure, which DFT may not use (6 atoms): 15 s on 4 vCPUs (Intel Xeon).", "Our DFT code, r²SCAN single point, 9 runs (6 atoms): from 6 s (120 k-points, spin-polarised) to 15 s (972 k-points) on 4 vCPUs (AMD EPYC), summing to 80 s.", "Our DFT code, r²SCAN single point, 4 runs (12 atoms, spin-polarised, light settings): from 10 s (240 k-points) to 15 s (200 k-points) on 16 vCPUs (AMD EPYC), summing to 48 s.", "Our DFT code, r²SCAN relaxation, 2 runs (6 atoms): 14 s (432 k-points, 12 steps) and 30 s (972 k-points, 11 steps) on 16 vCPUs (AMD EPYC).", "Our DFT code, r²SCAN single point with band energies (6 atoms, 576 k-points, bands at 614 k-points): 9 s on 16 vCPUs (AMD EPYC).", "Our DFT code, r²SCAN single point with density of states (6 atoms, 240 k-points, 1,920-point k-mesh for the density of states): 8 s on 16 vCPUs (AMD EPYC).", "Our DFT code, r²SCAN+SOC single point with density of states (6 atoms, 240 k-points, 1,920-point k-mesh for the density of states): 24 s on 16 vCPUs (AMD EPYC).", "Together these used 42 vCPU-minutes."]}}